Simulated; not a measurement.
{"property": "capture of carriers at a defect's level", "host": "crystalline InGaZnO₄, with Ga and Zn ordered in rows", "formula": "InGaZnO4", "space_group": "P2/m", "defect": "N on a site of O next to a vacancy of Zn", "symbol": "N_O–v_Zn", "level": "(-1/-2)", "method": "Every value is calculated by DFT, and not measured, in our plane-wave PAW DFT code. Each is under its method's name: the screened hybrid HSE06; DD-r²SCAN, which is r²SCAN with a share of 1/ε∞ = 0.247 of unscreened exact exchange; the middle-range hybrid HISS; or plain r²SCAN, whose gap is too narrow. The cell has 168 sites, on r²SCAN's lattice, with one mean-value k-point and smooth cutoffs centred on 510 eV (HSE06 and HISS) and 540 eV (DD-r²SCAN and r²SCAN). Each charge's start came from a search of many sites, shapes and spins in r²SCAN and HSE06, on an earlier build. HSE06 relaxed those starts. To find two states that a downhill path joins, one charge's structure is then given the other charge and relaxed. Each method relaxed both states at those spins, and followed each along the line through the minima, with closed shells kept unpolarised. Lower electronic states were searched for at both minima's structures, and not at the other points. The points take a looser SCF tolerance than the default, which moved a test's energy by under 0.2 meV. Where the carrier leaves its orbital on the defect, the difference of the two curves is extended as a straight line. Levels have Kumagai and Oba's correction (Phys. Rev. B 89, 195205), and count from that method's own band edges. The ions beyond the cell are added, as a second vibration that a point charge displaces, to the relaxation energies, Huang–Rhys factors, light, barriers and cross-sections. Cross-sections follow Alkauskas, Yan and Van de Walle (Phys. Rev. B 90, 075202), on each method's anharmonic curves. All take HSE06's electron–phonon coupling with the bands within 26 meV of the edge, uncorrected for the cell's charge, and a point charge's Sommerfeld factor at HSE06's harmonic mean mass. That analysis is by our own code. There is no spin–orbit coupling, dispersion term, vibrational entropy or narrowing of the gap by vibrations.", "lab_check": {"result": "This kind missed most of the marks that were set before it was compared with measurements. Only its levels passed. The figures are HSE06's, mostly for Si, Ge and GaN, and no gate oxide or silicon nitride was checked.", "levels": "Passed in HSE06 and DD-r²SCAN, and missed in the other two. 55 of 57 were found, and missed by 0.13 eV on average (10% of the gap), and by up to 0.67. DD-r²SCAN's missed by 0.13, HISS's by 0.18 and r²SCAN's by 0.28. Differences within a host missed by 0.14 eV, which is 90% of their mean size, though those over 0.2 eV had the right sign in 93% of pairs. The only three in oxides (Ga₂O₃ and ZnO) were all about 0.4 eV too shallow (34 to 71% of their depth). HSE06's gaps of GaN and AlN are 8% too narrow, and the other hybrids' 5 to 16% too wide. Oxides' gaps may be further off.", "relaxation_energies": "Missed. 20 were too large by 0.17 eV on average (53% of the measured mean), as an offset and not a factor, and the other hybrids' were larger still. In GaN about 0.07 eV of that comes from how the measured ones are defined. Changes within a host were good to 28%, and those over 0.1 eV had the right sign in 96% of pairs. Ten phonon energies were 37% too low, largely as they leave out the ions beyond the cell.", "light": "Missed. All 16 energies were too low, by 0.45 eV on average (17%; DD-r²SCAN's missed by 12% and HISS's by 11%) and by up to 1.3 in ZnO, though changes over 0.2 eV within a host all had the right sign. Ten widths in GaN were within 11% on average, but their order was unreliable.", "cross_sections": "Missed badly. 30 of 44 got a value. The 16 that release under three times their relaxation energy were off by a median factor of 10, and by up to 10⁵. The other 14 were off by a median factor of about 6,000, and by up to 10¹⁰ or more, nearly all too low, as were all 7 at attractive centres.", "barriers": "Missed. The cross-sections' own had a value for only 11, which missed by 0.02 eV on average, or as much as their size. Of the 16 classical barriers on the curves, 8 were under 0.1 eV, and the rest were 0.12 to 2.3 eV. So a high barrier or a small cross-section here doesn't show that the real capture is slow."}, "known_error": "A random sample, of 69 levels of 25 defects, was repeated in HSE06 in a cell about twice as large, at one k-point. In gaps over 2 eV the levels moved by 0.3% of the gap on average, the relaxation energies by 1.5% of their mean and the barriers by 5% of theirs. In narrower gaps those were 1.3%, 7% and 27%, the last mostly in a few cases. Cross-sections typically moved under twofold, but at worst by over 10⁵ (in Ge). By the later, fuller set of those repeats, about one in nine distances between the minima, and one in seven Huang–Rhys factors, moved by 10% or more. Searching 26 crossings in all coordinates changed their barriers by about 20% of their mean, and lowered 5 by over 0.1 eV. In a small cell, VASP's HSE06 repeated 172 sums of the two relaxation energies to 0.3% of their mean in the wider gaps, and to 0.5% in the narrower. In one more it ended in another electronic state, and was 55% higher. A barrier that rests on an extended curve is rough. Searching 61 defects again, with three times the random moves, found a lower state at 7 of their 183 stable charges (4%).", "definitions": "Q is the mass-weighted distance along the straight line from the higher charge's minimum (x = 0) to the lower's (x = 1). A charge's relaxation energy is its energy at the other's structure above its own minimum. Its phonon energy is from the cell's curvature along Q about that minimum, and its Huang–Rhys factor counts the phonons in its relaxation. A barrier on the curves is the least classical energy at which the two states meet, with the carrier at its band's edge. Tunnelling or a crossing off the line can make a real activation energy far lower, and a repulsive centre's field adds to it. Marcus's is (released − λ)²/4λ, for the mean relaxation energy λ, where the two are within twofold. A capture is inverted if it releases more than the final charge's relaxation energy. Light's energies are vertical ones, between the level and that band's edge. They're given where they lie in the gap and both charges keep the carrier on the defect, and don't show that it glows. A width is at half height, for a Gaussian. It takes one vibration along the line for all those in the cell, and so is narrower than they would give wherever soft and stiff ones both take part. A cross-section is for direct capture by many phonons alone, into one final structure, and is the coefficient over √(3kT/m), with the density-of-states mass. It leaves out capture through excited or hydrogen-like states, other vibrations, Auger capture and light, so a real one can be far larger. The carrier is taken to be in its band, though many oxides trap holes by themselves. A host's atom between the sites, with an empty site beside it, has sometimes just swung aside by about 1 Å, with its bonds whole. A small v is a vacancy.", "notes_with_values_in_HSE06_unless_they_name_another_method": ["Some of these results are doubtful; see the notes after them."], "band_gap_eV": {"HSE06": 3.02, "DD-r²SCAN": 4.08, "HISS": 4.04, "r²SCAN": 1.79}, "level_above_valence_band_eV": {"HSE06": 0.76, "DD-r²SCAN": 1.09, "HISS": 1.04, "r²SCAN": 0.16}, "distance_between_the_minima_u½Å": {"HSE06": 2.12, "DD-r²SCAN": 2.18, "HISS": 2.33, "r²SCAN": 1.56}, "longest_move_of_an_atom_Å": {"HSE06": 0.11, "DD-r²SCAN": 0.11, "HISS": 0.13, "r²SCAN": 0.09}, "part_of_each_relaxation_energy_from_ions_beyond_the_cell_eV": 0.26, "states": [{"charge": -1, "net_spin_μB": 0, "structure_in_HSE06": "One N lies on a 4-fold site of O, with 2 Ga at 1.97 Å and 1 Zn at 2.03 Å. A 5-fold site of Zn is empty, 2.38 Å from the N.", "relaxation_energy_eV": {"HSE06": 0.69, "DD-r²SCAN": 0.78, "HISS": 0.9, "r²SCAN": 0.45}, "phonon_energy_meV": {"HSE06": 29, "DD-r²SCAN": 31, "HISS": 32, "r²SCAN": 27}, "Huang_Rhys_factor": {"HSE06": 18.0, "DD-r²SCAN": 20.0, "HISS": 24.0, "r²SCAN": 11.0}}, {"charge": -2, "net_spin_μB": 1, "structure_in_HSE06": "One N lies on a 4-fold site of O, with 2 Ga at 1.91 Å and 1 Zn at 1.96 Å. A 5-fold site of Zn is empty, 2.44 Å from the N.", "relaxation_energy_eV": {"HSE06": 0.82, "DD-r²SCAN": 0.91, "HISS": 1.04, "r²SCAN": 0.53}, "phonon_energy_meV": {"HSE06": 32, "DD-r²SCAN": 34, "HISS": 35, "r²SCAN": 30}, "Huang_Rhys_factor": {"HSE06": 21.0, "DD-r²SCAN": 23.0, "HISS": 26.0, "r²SCAN": 13.0}}], "electron_capture": {"reaction": "N_O–v_Zn(-1) + e⁻ → N_O–v_Zn(-2)", "centre": "repulsive", "energy_released_eV": {"HSE06": 2.26, "DD-r²SCAN": 2.99, "HISS": 3.0, "r²SCAN": 1.63}, "Marcus's_barrier_eV": {"HSE06": 0.75, "DD-r²SCAN": 1.37, "HISS": 1.06, "r²SCAN": 0.66}, "emitted_light_eV": {"HSE06": 1.44, "DD-r²SCAN": 2.09, "HISS": 1.96, "r²SCAN": 1.1}, "its_width_at_0_K_eV": {"HSE06": 0.46, "DD-r²SCAN": 0.48, "HISS": 0.51, "r²SCAN": 0.39}, "absorbed_light_that_frees_the_carrier_eV": {"HSE06": 2.95, "DD-r²SCAN": 3.77, "HISS": 3.9}, "direct_multiphonon_cross_section_at_300_K_cm²": {"HSE06": 8.1e-24, "DD-r²SCAN": "under 1e-24", "HISS": "under 1e-24", "r²SCAN": 1.3e-22}, "in_HSE06": {"coupling_eV_per_u½Å": 0.008, "coupling_taken_at": "N_O–v_Zn(-1)", "Sommerfeld_factor_at_300_K": 0.041, "coefficient_at_300_K_cm³_per_s": 1.9e-16, "cross_section_cm²": {"150 K": "under 1e-24", "450 K": 1.9e-22}, "its_activation_energy_near_300_K_eV": 0.19}}, "hole_capture": {"reaction": "N_O–v_Zn(-2) + h⁺ → N_O–v_Zn(-1)", "centre": "attractive", "energy_released_eV": {"HSE06": 0.76, "DD-r²SCAN": 1.09, "HISS": 1.04, "r²SCAN": 0.16}, "barrier_on_the_curves_eV": {"HSE06": 0.0, "DD-r²SCAN": 0.04, "HISS": 0.01, "r²SCAN": 0.05}, "Marcus's_barrier_eV": {"HSE06": 0.0, "DD-r²SCAN": 0.02, "HISS": 0.0, "r²SCAN": 0.05}, "emitted_light_eV": {"HSE06": 0.07, "DD-r²SCAN": 0.31, "HISS": 0.14}, "absorbed_light_that_frees_the_carrier_eV": {"HSE06": 1.58, "DD-r²SCAN": 2.0, "HISS": 2.08, "r²SCAN": 0.7}, "doubts_on_the_cross_section": "A value over 2.1e-14 cm² passes what s-wave scattering allows at 300 K, so it only shows that the capture is very fast.", "direct_multiphonon_cross_section_at_300_K_cm²": {"HSE06": 1.6e-13, "DD-r²SCAN": 6.5e-14, "HISS": 1.5e-13, "r²SCAN": 1.5e-14}, "its_range_among_the_hybrids_in_decades": 0.4, "in_HSE06": {"coupling_eV_per_u½Å": 0.015, "coupling_taken_at": "N_O–v_Zn(-1)", "Sommerfeld_factor_at_300_K": 35.0, "coefficient_at_300_K_cm³_per_s": 1.3e-06, "cross_section_cm²": {"150 K": 3.4e-13, "450 K": 9.8e-14}, "its_activation_energy_near_300_K_eV": -0.03}}, "agreement_between_methods": {"the_level_lies": {"in the gap's lower half": "HSE06, DD-r²SCAN, HISS and r²SCAN"}, "the_lower_barrier_on_the_curves_is": {"the hole's": "HSE06, DD-r²SCAN, HISS and r²SCAN"}, "the_electron's_capture_is": {"inverted": "HSE06, DD-r²SCAN, HISS and r²SCAN"}, "the_hole's_capture_is": {"inverted": "HSE06, DD-r²SCAN and HISS", "not inverted": "r²SCAN"}, "range_of_λ_among_the_hybrids_as_percent_of_its_mean": 25}, "atoms_in_HSE06": {"orbital_that_takes_the_carrier": "By Löwdin's projections at x = 0.5 and one k-point, which can make like atoms differ, it has 68% on N1 (mostly p), 6% on O3 (mostly p) and 6% on O2 (mostly p), and 1% on the half of the atoms that is furthest from the defect.", "bonds_and_near_distances_that_change_most_Å_from_-1_to_-2": ["O3–O2 3.378 → 3.547", "O2–N1 2.677 → 2.844", "O3–N1 2.680 → 2.842", "O6–Ga1 1.975 → 2.058", "Ga2–O5 1.973 → 2.054", "Zn1–N1 2.031 → 1.955", "Ga1–N1 1.972 → 1.906", "Ga2–N1 1.972 → 1.906", "In1–O5 2.249 → 2.197"], "shortest_distances_between_a_vacancy's_neighbours_Å": ["O–N 2.68 → 2.84 (2.72 in the perfect crystal)", "O–N 2.68 → 2.84 (2.72 in the perfect crystal)", "O–N 3.06 → 3.09 (2.92 in the perfect crystal)", "O–O 3.17 → 3.16 (2.97 in the perfect crystal)", "O–O 3.26 → 3.27 (3.07 in the perfect crystal)", "O–O 3.26 → 3.28 (3.07 in the perfect crystal)"], "columns": "atom | place at x = 0, in Å from the defect's middle | move to x = 1, in Å | moments at x = 0 and 1, in μB | Bader charges likewise", "nearest_atoms": ["N1 | -0.06 -0.04 -1.19 | 0.04 0.02 -0.06 | 0.00 0.80 | -0.83 -1.16", "Ga1 | -1.73 1.00 -1.30 | 0.07 -0.04 0.06 | 0.00 0.03 | 1.96 1.94", "Ga2 | 0.00 -2.00 -1.30 | 0.00 0.09 0.06 | 0.00 0.03 | 1.96 1.94", "Zn1 | 1.70 0.98 -1.24 | -0.03 -0.02 -0.01 | 0.00 0.03 | 1.34 1.32", "O1 | 0.10 0.06 3.24 | -0.01 0.00 -0.01 | 0.00 0.00 | -1.25 -1.25", "O2 | -1.70 0.97 0.67 | -0.08 0.05 0.06 | 0.00 0.02 | -1.25 -1.32", "O3 | -0.01 -1.96 0.67 | 0.01 -0.10 0.05 | 0.00 0.02 | -1.25 -1.32", "O4 | 1.91 1.10 0.86 | 0.01 0.00 0.02 | 0.00 0.01 | -1.32 -1.32", "O5 | 0.03 -1.87 -3.27 | 0.00 -0.04 -0.03 | 0.00 0.02 | -1.31 -1.32", "O6 | -1.60 0.96 -3.27 | -0.04 0.02 -0.02 | 0.00 0.02 | -1.31 -1.32", "In1 | -1.65 -2.85 -4.41 | 0.01 0.01 0.01 | 0.00 0.00 | 1.97 1.97"]}, "curves_in_HSE06": {"columns": "x | Q in u½Å | the cell's energy in eV above its own minimum, of N_O–v_Zn(-1) | of N_O–v_Zn(-2). Brackets mark a point that the curve leaves out, as one charge's electrons are changing their state there or before it, and a dash one that wasn't obtained.", "points": ["-2.31 | -4.89 | 2.598 | (5.684)", "-1.70 | -3.61 | 1.403 | 3.974", "-1.13 | -2.39 | 0.606 | 2.492", "-0.56 | -1.18 | 0.146 | 1.347", "0.00 | 0.00 | 0.000 | 0.557", "0.25 | 0.53 | 0.028 | 0.314", "0.50 | 1.06 | 0.111 | 0.139", "0.75 | 1.59 | 0.246 | 0.035", "1.00 | 2.12 | 0.430 | 0.000", "1.50 | 3.18 | 0.926 | 0.140", "2.04 | 4.32 | 1.626 | 0.598", "2.59 | 5.49 | (2.469) | 1.396", "3.18 | 6.74 | – | 2.590"]}, "host_crystal": {"primitive_cell_Å": ["6.6346 0.0248 0.0275", "-1.6479 2.8543 0.0000", "1.6985 0.9806 8.6074"], "supercell_matrix": [[-2, -3, 1], [0, 3, -1], [-1, -3, -1]], "nearest_image_Å": 13.2, "means_over_directions_in_r²SCAN": {"optical_permittivity": 4.05, "static_permittivity": 11.9, "mean_longitudinal_optical_phonon_meV": 70}, "masses_of_one_band_and_valley_in_HSE06": {"electron": {"density_of_states": 0.25, "harmonic_mean": 0.25}, "hole": {"density_of_states": 2.1, "harmonic_mean": 1.7}}}, "notes_on_the_results": {"notes_with_values_in_HSE06_unless_they_name_another_method": ["This N_O–v_Zn(-1) lies 0.69 eV above the lowest that was found at that charge, and so is metastable. The level between the two charges' lowest states is at 1.45 eV from the valence band's edge.", "N_O–v_Zn(-1) is never the lowest charge (a negative U), by at least 0.80 eV: +1 and -2 are equal at 2.25 eV from the valence band's edge.", "At its own structure N_O–v_Zn(-1) has a lower electronic state than the one whose values are given: by 0.35 eV in HSE06 (net spin 2 μB), 0.59 eV in DD-r²SCAN (net spin 2 μB), 0.56 eV in HISS (net spin 2 μB) and 0.40 eV in r²SCAN (net spin 2 μB).", "At the other charge's structure N_O–v_Zn(-1) has a lower electronic state than the one whose values are given: by 0.54 eV in HSE06 (net spin 2 μB), 0.72 eV in DD-r²SCAN (net spin 2 μB), 0.65 eV in HISS (net spin 2 μB) and 0.56 eV in r²SCAN (net spin 2 μB)."]}, "run_times": ["HSE06 relaxation and search for lower electronic states in our DFT code, 4 runs (167 atoms): 26 to 106 s each on one H100.", "HSE06 in our DFT code: both charges' relaxations, the points of both curves, and the searches for lower electronic states (167 atoms): 379 s on one H100.", "HSE06 relaxation of the perfect supercell, and band edges in the primitive cell, in our DFT code (168 atoms): 20 s on one H200.", "HSE06 electron–phonon couplings with the band edges in our DFT code (167 atoms): 76 s on one H100.", "DD-r²SCAN in our DFT code: both charges' relaxations, the points of both curves, and the searches for lower electronic states (167 atoms): 460 s on one H100.", "DD-r²SCAN relaxation of the perfect supercell, and band edges in the primitive cell, in our DFT code (168 atoms): 27 s on one H200.", "HISS in our DFT code: both charges' relaxations, the points of both curves, and the searches for lower electronic states (167 atoms): 455 s on one H100.", "HISS relaxation of the perfect supercell, and band edges in the primitive cell, in our DFT code (168 atoms): 41 s on one H200.", "r²SCAN in our DFT code: both charges' relaxations, the points of both curves, and the searches for lower electronic states (167 atoms): 1,495 s on 32 vCPUs (AMD EPYC 9755).", "r²SCAN relaxation of the perfect supercell, and band edges in the primitive cell, in our DFT code (168 atoms): 18 s on 32 vCPUs (AMD EPYC)."]}